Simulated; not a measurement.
{"formula": "KNiPaS3", "space_group": "Cmcm", "property": "orbital make-up of the electronic states", "method": {"name": "r²SCAN, with Löwdin's projections of the states", "program": "our DFT code", "known_error": "In our tests on 61 crystals, our DFT code and VASP agreed within 0.05 eV on a centre and 1 point on a share nine times in ten, but another choice of orbitals often changes a share by 10 to 60% of itself, and typically moves a centre by 0.1 eV, or by 0.3 for an early metal's d and 0.7 for a metal's p."}, "notes": ["Our DFT code projects the states on free atoms' orbitals, made orthogonal by Löwdin's method, and our own script averages over energy, so counts and shares are approximate.", "A shell's centre is the mean energy of the middle 80% of its filled states, over all its element's atoms, and its marks are the means around their 10% and 90% points. Its count includes its share of the bonds, so a formally empty shell has one too.", "Energies are from the valence-band top, and states are counted down to −12 eV, or −17 for K 3p, Pa 6d and S 3p. A shell may have gaps between its marks, so its centre is a mean and needn't be a level. Weight in a distant band can pull a mark far out, and the centre too.", "In reality the 5f states of Pa are much changed by spin–orbit coupling and by correlation, which are left out, so their figures are only a rough guide.", "The shares of the highest filled and the lowest empty state are means over any states that are degenerate with them. Those within 0.3 eV can differ, since a flatter band nearby can outweigh that state.", "The rest of the states lies in shells that aren't named, such as most elements' outer s, or in no orbital, as between the atoms. Most metals' empty p shells aren't projected on, so their neighbours' counts and shares take in part of that weight.", "The d shell of Pa is wide enough to take in part of the neighbours' states, so its weight in the filled states can be too high.", "The remaining notes are on the crystal's structure and ground state.", "Few compounds of Pa have been made, so a missing competing phase is likelier than usual.", "With spin–orbit coupling a gap in r²SCAN is usually too narrow, so it needn't be nearer the real one than the gap without."], "structure": {"cell": {"a": 3.892, "b": 14.018, "c": 10.052}, "sites": [["K", "4c", 0, 0.2583, 0.25], ["Ni", "4c", 0, 0.5276, 0.25], ["Pa", "4a", 0, 0, 0], ["S", "4c", 0, 0.9385, 0.25], ["S", "8f", 0, 0.3773, 0.5693]], "relaxed_in": "r²SCAN", "starting_structure": "a calculated one from the Alexandria database"}, "values": {"filled_shells": {"K 3p": {"electrons_per_atom": 6.0, "centre_eV": -14.45, "lower_mark_eV": -14.6, "upper_mark_eV": -14.1}, "Ni 3d": {"electrons_per_atom": 8.8, "centre_eV": -1.24, "lower_mark_eV": -3.8, "upper_mark_eV": -0.4}, "Pa 6d": {"electrons_per_atom": 2.9, "centre_eV": null, "lower_mark_eV": null, "upper_mark_eV": -1.1}, "Pa 5f": {"electrons_per_atom": 1.7, "centre_eV": -1.85, "lower_mark_eV": -4.2, "upper_mark_eV": -0.4}, "S 3p": {"electrons_per_atom": 4.5, "centre_eV": -3.83, "lower_mark_eV": -5.2, "upper_mark_eV": -2.0}}, "shares_within_0.3_eV_of_the_valence_band_top_percent": {"Ni 3d": 65, "S 3p": 15, "Pa 5f": 12, "Pa 6d": 5, "the rest": 3}, "shares_within_0.3_eV_of_the_conduction_band_bottom_percent": {"Pa 5f": 86, "Pa 6d": 5, "Ni 3d": 4, "S 3p": 2, "the rest": 3}, "shares_of_the_highest_filled_state_percent": {"Ni 3d": 60, "Pa 5f": 26, "S 3p": 13, "the rest": 2}, "shares_of_the_lowest_empty_state_percent": {"Pa 5f": 96, "S 3p": 1, "Ni 3d": 1, "the rest": 2}}, "ground_state": {"method": "r²SCAN", "program": "our DFT code", "energy_above_hull_meV_per_atom": 0, "magnetic_order": "none"}, "notes_on_the_results": {"notes": ["Part of Pa 6d lies far down, among the s bands, which pull its lower mark down to −13.4 eV, and can pull its centre too, which comes out at −5.16 eV, so neither is given as a value.", "The highest energy at which K 3p holds most of the states is −14.30 eV, with no empty range between that and the next filled states.", "The remaining notes are on the crystal's structure and ground state.", "At its size, the gap in r²SCAN is typically 20 to 40% too narrow, by our tests, and can be under half the real one."]}, "run_times": {"this_property": ["Our DFT code, r²SCAN single point with density of states (12 atoms, 192 k-points, 1,350-point k-mesh for the density of states): 59 s on 16 vCPUs (Intel Xeon)."]}}